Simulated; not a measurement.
{"formula": "Sr2CuPtO6", "space_group": "R-3", "property": "band gap", "method": {"name": "HSE06, without phonons or spin–orbit coupling", "program": "dft", "known_error": "In our tests HSE06 and r²SCAN disagreed on which magnets are half-metals, as on Co₂MnSi and Co₂FeSi, and we have no test of one spin's gap against measurement."}, "notes": ["HSE06 exaggerates a metal's splitting of the spins, and can make a half-metal of one that really has no such gap, or no moments.", "The calculation keeps the crystal's symmetry, so it could miss a gap that needs orbitals or charges to order, or atoms to pair.", "Spin–orbit coupling, which is left out, can open a gap in a partly filled 4d or 5d shell.", "The remaining notes are on the crystal's structure and ground state.", "Without a U, r²SCAN can turn an insulating oxide or halide with moments into a metal.", "The magnetic orders were compared without spin–orbit coupling, which is strong on Pt, and can change which is lowest.", "r²SCAN can give a metal moments that are too large, or that the real one lacks, and can choose the wrong order."], "caution": "The crystal's structure or ground state is in some doubt; see the notes after the results.", "structure": {"cell": {"a": 5.616, "c": 13.314}, "sites": [["Sr", "6c", 0, 0, 0.2494], ["Cu", "3a", 0, 0, 0], ["Pt", "3b", 0, 0, 0.5], ["O", "18f", 0.004, 0.4429, 0.25]], "relaxed_in": "r²SCAN", "starting_structure": "a calculated one from the Alexandria database"}, "values": {"band_gap_eV": 0.0, "gap_of_one_spin_eV": 3.43, "sizes_of_the_largest_moments_within_atomic_spheres_μB": {"Cu": 0.96, "Pt": 0.45, "O": 0.24}}, "ground_state": {"method": "r²SCAN", "program": "dft", "energy_above_hull_meV_per_atom": 64, "band_gap_eV": 0.0, "band_gap_with_spin_orbit_eV": 0.0, "magnetic_order": "ferromagnetic"}, "notes_on_the_results": {"notes": ["It is a half-metal in HSE06: the majority spin has a gap of 3.43 eV, with the Fermi level about 0.6 eV above the gap's lower edge.", "In r²SCAN it is a half-metal too.", "The remaining notes are on the crystal's structure and ground state.", "The search of magnetic orders also led to another form, with space group I4/m and 12.13 Å³ per atom, which is 4 meV per atom lower.", "The Pt ions lie on a symmetry axis and, by a rough count from the net moment, may have their d level partly filled. Uniform strains that split it led to no clearly lower state, but no run started from a Jahn–Teller distortion that alternates from ion to ion. So r²SCAN could have missed a gap that needs such a distortion, or an order of the orbitals or charges.", "Spin–orbit coupling takes the ground state's density of states at the Fermi level from 0.47 to 0.58 per eV per atom."]}, "run_times": {"this_property": ["HSE06 single point with band energies, 2 runs (10 atoms, 5×5×5 k-mesh, bands at 12 k-points, spin-polarised): 76 to 77 s each on 16 vCPUs (Intel Xeon).", "PBEsol+U single point, 7 runs (10 atoms, 3×3×3 k-mesh, spin-polarised): 7 to 15 s each on 4 vCPUs (Intel Xeon), summing to 78 s.", "PBEsol+U search for the lowest filling of the orbitals (10 atoms, 3×3×3 k-mesh, spin-polarised, light settings): 12 s on 4 vCPUs (Intel Xeon).", "Together these used 47 vCPU-minutes."]}}